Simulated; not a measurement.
{"formula": "C32H30O8S2", "space_group": "P-1", "property": "effective masses", "method": {"name": "r²SCAN+rVV10 without spin–orbit coupling or phonons, as the bare bands' conductivity masses, averaged over each edge's carriers at 300 K", "program": "The DFT code and BoltzTraP2 26.3.1"}, "notes": ["A carrier's mass is the harmonic mean over directions.", "The distance to the next band is the least at one k-point, among the states within 0.1 eV of the edge.", "Values are capped at 50 mₑ. A heavier mass is only rough, and the interpolation's noise can make it far too light.", "Coordinates of k are in the reciprocal axes of the conventional cell."], "caution": "The crystal's structure or ground state is in some doubt; see the notes after the results.", "structure": {"cell": {"a": 4.989, "b": 10.437, "c": 13.218, "alpha": 100.43, "beta": 93.27, "gamma": 94.33}, "sites": [["C", "2i", 0.022, 0.2248, 0.2812], ["C", "2i", 0.0531, 0.8657, 0.4873], ["C", "2i", 0.0696, 0.2533, 0.9911], ["C", "2i", 0.1089, 0.7338, 0.4701], ["C", "2i", 0.1242, 0.0838, 0.4388], ["C", "2i", 0.1347, 0.8951, 0.7834], ["C", "2i", 0.1561, 0.7066, 0.0715], ["C", "2i", 0.1801, 0.9513, 0.4249], ["C", "2i", 0.2887, 0.6844, 0.4001], ["C", "2i", 0.3497, 0.5516, 0.3853], ["C", "2i", 0.3538, 0.8979, 0.3513], ["C", "2i", 0.3482, 0.4106, 0.7457], ["C", "2i", 0.3587, 0.8569, 0.8491], ["C", "2i", 0.3995, 0.2824, 0.7333], ["C", "2i", 0.4168, 0.7694, 0.3391], ["C", "2i", 0.475, 0.4942, 0.6852], ["H", "2i", 0.0085, 0.9546, 0.8346], ["H", "2i", 0.0041, 0.6679, 0.5121], ["H", "2i", 0.1223, 0.2855, 0.233], ["H", "2i", 0.091, 0.7035, 0.1487], ["H", "2i", 0.1142, 0.7151, 0.6735], ["H", "2i", 0.2205, 0.9588, 0.7343], ["H", "2i", 0.2119, 0.6097, 0.0387], ["H", "2i", 0.2096, 0.4508, 0.8008], ["H", "2i", 0.2574, 0.4875, 0.4322], ["H", "2i", 0.3266, 0.78, 0.0799], ["H", "2i", 0.3026, 0.2169, 0.7781], ["H", "2i", 0.3882, 0.3137, 0.0773], ["H", "2i", 0.3292, 0.08, 0.0612], ["H", "2i", 0.439, 0.9605, 0.3023], ["H", "2i", 0.4298, 0.5953, 0.6963], ["O", "2i", 0.0979, 0.138, 0.9945], ["O", "2i", 0.2391, 0.3507, 0.0402], ["O", "2i", 0.3731, 0.743, 0.8608], ["O", "2i", 0.4661, 0.0462, 0.1067], ["S", "2i", 0.293, 0.1883, 0.3664]], "relaxed_in": "r²SCAN+rVV10", "starting_structure": "a measured one from the Crystallography Open Database"}, "values": {"electron_mass_mₑ": 4.2, "electron_masses_by_direction_mₑ": {"along a": 1.4, "at 4° from b": 41, "normal to the ab plane": "over 50"}, "electron_density_of_states_mass_mₑ": 5.1, "effective_density_of_conduction_states_at_300_K_per_cm3": 2.9e+20, "conduction_bottom_at": "zone-boundary point k = (0, 0.5, −0.5)", "distance_to_the_next_conduction_band_eV": 1.54, "hole_mass_mₑ": 6.3, "hole_masses_by_direction_mₑ": {"along a": 2.1, "at 6° from b": "over 50", "at 2° from the normal to the ab plane": "over 50"}, "hole_density_of_states_mass_mₑ": 6.3, "effective_density_of_valence_states_at_300_K_per_cm3": 4e+20, "valence_top_at": "zone-boundary point k = (0, 0, 0.5)", "distance_to_the_next_valence_band_eV": 1.08}, "ground_state": {"method": "r²SCAN+rVV10", "program": "dft", "energy_above_hull_meV_per_atom": 148, "magnetic_order": "none"}, "notes_on_the_results": {"notes": ["Electrons, whose edge lies at the zone-boundary point k = (0, 0.5, −0.5): 1.45 mₑ along a, 41.2 at 4° from b and 13000 normal to the ab plane, with a harmonic mean of 4.21. Their density-of-states mass, with all bands and valleys, is 5.14 mₑ. At the edge's own wavevector, the next band lies 1.69 eV higher. Among the states within 0.1 eV of the edge, that vertical distance falls to about 1.54 eV.", "The valence band comes within 0.02 eV of its top at the zone-boundary point k = (0, 0.5, −0.5) too.", "Holes, whose edge lies at the zone-boundary point k = (0, 0, 0.5): 2.15 mₑ along a, 130 at 6° from b and 420 at 2° from the normal to the ab plane, with a harmonic mean of 6.31. Their band comes within 0.02 eV of that edge at the zone-boundary point k = (0, 0.5, −0.5), where the gap counts as direct. Their density-of-states mass, with all bands and valleys, is 6.34 mₑ. At the edge's own wavevector, the next band lies 1.15 eV lower. Among the states within 0.1 eV of the edge, that vertical distance falls to about 1.08 eV.", "The remaining notes are on the crystal's structure and ground state.", "In our tests on crystals of molecules, so narrow a gap in r²SCAN+rVV10 was typically 25 to 40% narrower than HSE06's, which may itself be too narrow."], "on_the_method": {"known_error": "We have no test on crystals of molecules or on bands as narrow as its electrons' and holes', whose masses depend strongly on the functional, and whose real carriers often hop as small polarons."}}, "run_times": {"this_property": ["r²SCAN+rVV10 single point with band energies, 4 runs (72 atoms, 36 k-points): from 15 s (bands at 52 k-points) to 87 s (bands at 320 k-points) on 16 vCPUs, summing to 3.8 min.", "BoltzTraP2, band interpolation and Boltzmann transport (72 atoms, 2 bands, 185 irreducible k-points): 2 s on 4 vCPUs (AMD EPYC).", "Together these used 61 vCPU-minutes."]}}